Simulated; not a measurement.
{"formula": "C2H3K2O5P", "space_group": "P2_1/c", "property": "band gap", "method": {"name": "HSE06, without phonons or spin–orbit coupling, but for the values that name the coupling", "program": "dft"}, "notes": ["HSE06's band edges were sought on its k-mesh, at points where the ground state's bands lie at or near their edges, and where its own levels pointed to a narrower gap. So a place that symmetry doesn't fix is usually taken from those bands, and is only rough.", "Coordinates of k are in the reciprocal axes of the conventional cell."], "structure": {"cell": {"a": 9.189, "b": 10.071, "c": 6.793, "beta": 96.65}, "sites": [["K", "4e", 0.0569, 0.2283, 0.0384], ["K", "4e", 0.4382, 0.202, 0.0331], ["H", "4e", 0.045, 0.5255, 0.7628], ["H", "4e", 0.2978, 0.6902, 0.1051], ["H", "4e", 0.4142, 0.5461, 0.1501], ["C", "4e", 0.1919, 0.5158, 0.2027], ["C", "4e", 0.3052, 0.5821, 0.0925], ["P", "4e", 0.2824, 0.5372, 0.8299], ["O", "4e", 0.069, 0.575, 0.2017], ["O", "4e", 0.1258, 0.5946, 0.7454], ["O", "4e", 0.2194, 0.0952, 0.7814], ["O", "4e", 0.2785, 0.1124, 0.3147], ["O", "4e", 0.3988, 0.609, 0.733]], "relaxed_in": "r²SCAN+rVV10", "starting_structure": "a measured one from the Crystallography Open Database"}, "values": {"band_gap_eV": 7.01, "gap_type": "indirect, but nearly direct", "valence_top_at": "Γ", "conduction_bottom_at": "near k = (0, 0.33, 0)", "least_direct_gap_eV": 7.02, "least_direct_gap_at": "Γ", "band_gap_with_spin_orbit_eV": 7.01}, "ground_state": {"method": "r²SCAN+rVV10", "program": "dft", "energy_above_hull_meV_per_atom": 105, "band_gap_eV": 5.71, "magnetic_order": "none"}, "notes_on_the_results": {"notes": ["At their nearest, the two edges' k-points lie 0.21 Å⁻¹ apart.", "Spin–orbit coupling doesn't change the gap in r²SCAN on this structure, and so is taken not to change HSE06's."], "on_the_method": {"known_error": "In our tests on 19 crystals other than halides to which it gave over 6 eV, HSE06 missed the measured gap, mostly an edge of absorption, by 0.65 eV on average, and was usually too narrow."}}, "run_times": {"this_property": ["HSE06 single point with band energies (52 atoms, 12 k-points, bands at 8 k-points): 42 s on 16 vCPUs (AMD EPYC).", "r²SCAN single point, 2 runs (52 atoms): 10 s (20 k-points) and 20 s (72 k-points) on 16 vCPUs (AMD EPYC).", "r²SCAN single point with band energies, 2 runs (52 atoms, 20 k-points): 14 s (bands at 14 k-points) and 38 s (bands at 69 k-points) on 16 vCPUs (AMD EPYC).", "r²SCAN+SOC single point with band energies (52 atoms, 20 k-points, with a search for the band edges over many further k-points): 37 s on 16 vCPUs (AMD EPYC).", "Together these used 43 vCPU-minutes.", "Of these, the runs added for a study of the band edges with spin–orbit coupling (methods run: r²SCAN, r²SCAN+SOC) used 32 vCPU-minutes.", "A calculation may also rest on runs that weren't added for it."]}}